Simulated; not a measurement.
{"step": "ScBr2* + H* → ScBr* + HBr*", "face": "Al₃Sc(111)", "about": "Part of a network of reactions for the thermal atomic layer deposition of Al3Sc on itself. The slab was cut from the crystal at rev-vdW-DF2's lattice (a = 4.094 Å), and is 7.3 Å thick, with its lowest 50% of atoms held and Al and Sc outermost. In rev-vdW-DF2 it had the lowest surface energy of 9 endings of 5 low-index faces that aren't polar, each in its smallest cell, at chemical potentials midway between those of the film's equilibria with its two neighbouring solids. In rev-vdW-DF2's tests of this slab with Cl, CO and an adatom, a finer k-mesh than the energies' moved an energy of adsorption by up to 0.03 eV (2.3%), a wider cell (where the site was the same) by 0.04 eV (2.8%), and more held layers by 0.11 eV (7.6%), where the percentages are of those energies' mean size.", "method": "Plane-wave PAW DFT in our DFT code. rev-vdW-DF2 made the structures and vibrations, from starts that learned potentials proposed, and r²SCAN+rVV10, optB88-vdW and RPBE are single points on those structures. optB88-vdW is close kin to rev-vdW-DF2, so their agreement shows little, and RPBE has no dispersion, so it binds large fragments too weakly. A star marks what is adsorbed. Each fragment is alone in its cell on a clean face, where a film that grows is crowded and rough. Energies are electronic, with no zero-point energy unless they say so. The slab is Al48Sc16, with its lowest 32 atoms held, in a cell of 1.16 nm² by 25 Å, with a dipole correction. Its k-mesh is 2×2 shifted for structures and 3×3 shifted for energies, which are extrapolated from a Gaussian smearing of 0.2 eV. Each energy had a search for lower electronic states. rev-vdW-DF2's also tested for a magnet, and the other methods have spin only where it found one. Wavenumbers are with the slab held still, so by the reduced mass the stretch of a bond to one of its atoms is too low, by up to about half where that atom is much the lighter. Reactants and products are each at their lowest found, and apart, from runs that aren't among those timed here. Atoms count as bonded within 1.22 times the sum of their covalent radii plus 0.1 Å, and hollows of different stacking aren't told apart.", "search": "The learned potential PET-MAD began 36 scans and 80 guesses with the bonds half made, and refined the lowest, which it also tried at 24 other places. Another learned potential climbed from 32 copies of the lowest tops. DFT tried 2 of the lowest paths, and a lower one may exist. Moves between sites and conformers are taken to be faster than the step. One calculator jumped between all these structures, which is the likely cause of any warning on its trajectory's energy.", "known_errors": ["Against 15 barriers of small molecules on Ru, Rh, Ir and NiAl, derived from measurements (three are those of functionals that match molecular beams, one of them RPBE), the mean absolute error was 0.41 eV (46% of the mean size) in rev-vdW-DF2, 0.50 (55%) in r²SCAN+rVV10, 0.35 (39%) in optB88-vdW and 0.16 (18%) in RPBE. On average rev-vdW-DF2 put the 7 from the gas 0.56 eV (77%) too low, the 5 splittings on the surface 0.29 eV (31%) too low and the 3 recombinations 0.28 eV (22%) too high. In rev-vdW-DF2, 29 differences between them of over 0.2 eV (0.87 on average) were 58% off, and 86% had the right sign. So rev-vdW-DF2 missed our pass mark (0.2 eV and 25%, with differences under 50% off and 85% right in sign). RPBE met it. Trends between faces are barely tested. No measured case had a halogen, a precursor or a large ligand, or was on Mo or a silicide.", "In all 26 whole reactions that were checked against tabulated enthalpies (of metal halides, carbonyls and RuO₄), all four methods put the way from the gaseous precursor to the film too far uphill, by a mean 1.6 to 1.9 eV a molecule (47% to 57% of the mean size). Their spread doesn't show this error, and how it's shared among the steps is unknown.", "A random 162 steps were searched again on PET-MAD alone, about three times as hard and from another seed. In rev-vdW-DF2 its top was over 0.1 eV lower (about 14% of a typical barrier) in 24, and that much higher in 11. Only 10 of the lower ones were converged saddles that lead to the products, and those were at most 0.5 eV lower.", "As a test of the program alone, VASP made r²SCAN+rVV10 single points on the same structures for 1099 steps of smaller fragments without spin. Its barriers differed from our DFT code's by a mean 0.004 eV (0.6% of their mean size), and by at most 0.03."], "outcome": "In DFT a rough band between a minimum of the reactants and one of the products showed no saddle above both, so the top is the highest minimum on it.", "top_above_the_reactants_eV": {"rev-vdW-DF2": 2.86, "r²SCAN+rVV10": 3.06, "optB88-vdW": 2.93, "RPBE": 2.6, "range": "0.46 eV, 16% of their mean size (0.20 eV without RPBE)"}, "reaction_energy_eV": {"rev-vdW-DF2": 2.73, "r²SCAN+rVV10": 2.92, "optB88-vdW": 2.81, "RPBE": 2.59, "range": "0.33 eV, 12% of their mean size (0.19 eV without RPBE)", "signs": "agree"}, "rates": {"about": "By transition-state theory, at kT/h over the highest in free energy of the top and the two sides, with no tunnelling, diffusion or count of equivalent paths. Where two fragments meet, a constant is per site, and is to be multiplied by both coverages. The adsorbate's atoms vibrate harmonically on a rigid slab, with imaginary modes and those under 50 cm⁻¹ raised to that, which understates the entropy of what is loosely bound.", "°C": [200, 300, 400], "forward": {"rev-vdW-DF2_zero_point_change_to_the_top_eV": -0.02, "rev-vdW-DF2_prefactor_over_the_top_at_300_°C_per_s": "3.0e+14", "log10_rate_constant_per_s": {"rev-vdW-DF2": [-16.0, -10.6, -6.7], "r²SCAN+rVV10": [-18.1, -12.3, -8.2], "optB88-vdW": [-16.7, -11.2, -7.2], "RPBE": [-13.5, -8.5, -5.0], "range": [4.6, 3.8, 3.2], "range_without_RPBE": [2.1, 1.7, 1.5]}}, "backward": {"rev-vdW-DF2_zero_point_change_to_the_top_eV": -0.02, "rev-vdW-DF2_prefactor_over_the_top_at_300_°C_per_s": "1.9e+13", "log10_rate_constant_per_s": {"rev-vdW-DF2": [12.0, 12.3, 12.5], "r²SCAN+rVV10": [11.9, 12.2, 12.4], "optB88-vdW": [12.1, 12.4, 12.6], "RPBE": [13.0, 13.1, 13.1], "range": [1.1, 0.9, 0.7], "range_without_RPBE": [0.2, 0.2, 0.2]}}}, "in_rev-vdW-DF2": {"apart": {"ScBr2*": "Sc to 3 Al and 2 Sc; Br to 1 Sc (×2)", "H*": "H to 2 Al and 1 Sc", "ScBr*": "Sc to 3 Al and 1 Sc; Br to 1 Sc", "HBr*": "Br to 1 Sc"}, "along_the_path": {"before": {"eV_against_the_top_on_the_structures_mesh": -2.78, "parting_Sc1–Br2_Å": 2.58, "forming_Br2–H4_Å": 3.14, "bonded": "Sc to 3 Al and 2 Sc; Br to 1 Sc (×2); H to 2 Al and 1 Sc"}, "top": {"eV_against_the_top_on_the_structures_mesh": 0.0, "parting_Sc1–Br2_Å": 6.64, "forming_Br2–H4_Å": 1.46, "bonded": "Sc to 3 Al and 1 Sc; Br to 1 Sc"}, "after": {"eV_against_the_top_on_the_structures_mesh": 0.0, "parting_Sc1–Br2_Å": 6.64, "forming_Br2–H4_Å": 1.46, "bonded": "Sc to 3 Al and 1 Sc; Br to 1 Sc"}}, "at_the_top": {"bonds_to_the_slab_Å": {"Sc1–Al(s)": [2.73, 2.74, 2.88], "Sc1–Sc(s)": [3.51], "Br3–Sc(s)": [2.84]}, "own_bonds_Å": {"Sc1–Br3": 2.55, "Br2–H4": 1.46}, "bader_charge_e": 0.39, "bader_charges_e": {"Sc1": 1.19, "Br2": -0.21, "Br3": -0.69, "H4": 0.1}, "work_function_eV": {"clean": 4.43, "with_it": 4.29}, "d_band_centre_of_the_bonded_atoms_when_clean_eV": 1.95, "largest_move_of_a_slab_atom_Å": 0.25, "wavenumbers_cm-1": "3i 20 35 37 66 88 126 126 204 211 253 2148", "structure_Å": "Sc1 0.00 0.00 1.92; Br2 -0.17 6.37 3.78; Br3 0.01 2.39 2.81; H4 -0.21 5.85 2.41; Sc(s) -0.02 2.95 0.03; Al(s) -0.02 -2.10 -0.06; Al(s) -1.64 0.57 -0.19; Al(s) 1.61 0.57 -0.21"}}, "run_times": ["a search for a fragment's poses with the learned potential PET-MAD (67 atoms): 240 s on 16 vCPUs (Intel Xeon).", "a search for a step's saddles with the learned potential PET-MAD (68 atoms): 1,589 s on 16 vCPUs (AMD EPYC).", "rev-vdW-DF2 search for a saddle and its ends in our DFT code, with the learned potential PET-MAD choosing the steps, 2 runs (68 atoms): 493 to 1,561 s each on 16 vCPUs (AMD EPYC, Intel Xeon).", "rev-vdW-DF2 relaxation of a slab in our DFT code (64 atoms): 17 s on 16 vCPUs (AMD EPYC).", "rev-vdW-DF2 single point on a slab in our DFT code, with a search for lower electronic states, 3 runs (64 to 68 atoms): 14 to 231 s each on 16 vCPUs (AMD EPYC).", "r²SCAN+rVV10 single point on a slab in our DFT code, with a search for lower electronic states, 2 runs (64 to 68 atoms): 59 to 82 s each on 16 vCPUs (AMD EPYC).", "optB88-vdW single point on a slab in our DFT code, with a search for lower electronic states, 2 runs (64 to 68 atoms): 23 to 53 s each on 16 vCPUs (AMD EPYC).", "RPBE single point on a slab in our DFT code, with a search for lower electronic states, 2 runs (64 to 68 atoms): 12 to 26 s each on 16 vCPUs (AMD EPYC).", "searches for saddles and their ends with a learned potential, and not DFT (68 atoms): 41 s on one shared H100.", "rev-vdW-DF2 force constants of an adsorbate by finite differences in our DFT code (68 atoms): 260 s on 16 vCPUs (AMD EPYC)."]}